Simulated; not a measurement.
{"formula": "Rb8I4Br3Cl", "space_group": "R-3m", "property": "relaxed structure and formation energy", "method": {"name": "r²SCAN+rVV10", "program": "dft"}, "notes": ["A learned potential took the relaxation's first steps, and DFT finished it. No distortion of lower symmetry was looked for, except any that an order of spins or orbitals brings, so the crystal may be unstable against one.", "The values with spin–orbit coupling rest on a further run, with no atom moved. All the others leave it out.", "The hull is built from a list of measured and predicted phases of these elements, in the same method. Most of those were relaxed by a learned potential and then loosely by DFT, which in a few left the potential's cell as it was.", "A label such as Rb1 counts that element's sites, in the structure's order.", "The formation energy is relative to bcc Rb, solid I₂, solid Br₂ and Cl₂ molecules.", "Our list of phases has no other structure of this formula, so none was compared.", "The gap of a halide in r²SCAN+rVV10 is typically 25 to 35% too narrow, by our tests.", "With spin–orbit coupling a gap in r²SCAN+rVV10 is usually too narrow, so it needn't be nearer the real one than the gap without."], "caution": "Some of these results are doubtful; see the notes after them.", "values": {"formation_energy_eV_per_atom": -1.875, "energy_above_hull_meV_per_atom": 10, "cohesive_energy_eV_per_atom": 3.01, "band_gap_eV": 4.31, "density_g_per_cm3": 3.5, "volume_Å3_per_atom": 43.51, "magnetic_order": "none", "formation_energy_with_spin_orbit_eV_per_atom": -1.867, "band_gap_with_spin_orbit_eV": 4.01, "dimensions_of_bonding": 3, "is_polar": false, "nearest_neighbours_Å": {"Rb–Cl": 3.38, "Rb–Br": 3.43, "Rb–I": 3.6}, "neighbours": {"Rb1": "3 Br at 3.43 Å and 3 I at 3.61 Å [RbBr₃I₃ octahedron]", "Rb2": "1 Cl at 3.38 Å, 2 Br at 3.44 Å and 3 I (2 at 3.60 and 1 at 3.66 Å) [RbClBr₂I₃ octahedron, angles 86 to 94°]", "I1": "6 Rb at 3.66 Å", "I2": "6 Rb (4 at 3.60 and 2 at 3.61 Å)", "Br": "6 Rb (2 at 3.43 and 4 at 3.44 Å)", "Cl": "6 Rb at 3.38 Å"}, "lowest_mixture_of_other_formulas": [{"formula": "RbI", "space_group": "Fm-3m", "share_of_atoms": 0.5, "formation_energy_eV_per_atom": -1.71, "structure_is_from": "the Materials Project"}, {"formula": "RbBr", "space_group": "Pm-3m", "share_of_atoms": 0.375, "formation_energy_eV_per_atom": -1.985, "structure_is_from": "the Materials Project"}, {"formula": "RbCl", "space_group": "Pm-3m", "share_of_atoms": 0.125, "formation_energy_eV_per_atom": -2.282, "structure_is_from": "the Materials Project"}], "energy_above_that_mixture_meV_per_atom": 10}, "structure": {"cell": {"a": 9.938, "c": 24.418}, "sites": [["Rb", "6c", 0, 0, 0.2439], ["Rb", "18h", 0.1639, 0.8361, 0.5761], ["I", "3a", 0, 0, 0], ["I", "9e", 0.5, 0, 0], ["Br", "9d", 0.5, 0, 0.5], ["Cl", "3b", 0, 0, 0.5]], "relaxed_in": "r²SCAN+rVV10", "before_relaxation": {"source": "a calculated one from the Alexandria database", "space_group": "R-3m", "cell": {"a": 10.151, "c": 25.202}, "sites": [["Rb", "6c", 0, 0, 0.2446], ["Rb", "18h", 0.1639, 0.8361, 0.5766], ["I", "3a", 0, 0, 0], ["I", "9e", 0.5, 0, 0], ["Br", "9d", 0.5, 0, 0.5], ["Cl", "3b", 0, 0, 0.5]]}}, "notes_on_the_results": {"notes": ["The RbBr in the mixture lies 3 meV per atom below its usual form, which is in space group Fm-3m (COD 9009737).", "The RbCl in the mixture lies 5 meV per atom below its usual form, which is in space group Fm-3m (COD 9009736).", "No moments survive from a start with parallel spins.", "Whether the band gap is direct is left open, since the calculated cell is nearly 4 copies of a smaller one, whose bands it folds together."], "on_the_method": {"known_error": "On compounds with a large volume per atom in our tests, it missed measured formation enthalpies by 0.06 eV per atom and volumes by 1.7% on average. Its competing phases and elements may have used any of our builds. Put on one zero, their energies agreed within 0.13 meV per atom in nine of ten, but about one magnetic run in fifty ended in another state."}}, "run_times": {"relaxation_and_ground_state": ["The learned potential PET-MAD, first guess at the structure, which DFT may not use (16 atoms): 16 s on 4 vCPUs (AMD EPYC).", "r²SCAN+rVV10 single point, 2 runs (16 atoms): 11 s (2×2×2 k-mesh) and 29 s (16 k-points, spin-polarised) on 4 vCPUs (Intel Xeon).", "r²SCAN+rVV10 relaxation, 2 runs (16 atoms): 7 s (16 k-points, 5 steps) and 12 s (4×4×4 k-mesh, 2 steps) on 16 vCPUs (AMD EPYC).", "r²SCAN+rVV10 single point with band energies (16 atoms, 16 k-points, bands at 26 k-points): 6 s on 16 vCPUs (AMD EPYC).", "r²SCAN+rVV10 single point with band energies (16 atoms, 16 k-points, bands at 3 k-points): 14 s on 4 vCPUs (Intel Xeon).", "r²SCAN+rVV10+SOC single point with band energies, 2 runs (16 atoms, 2×2×2 k-mesh): 8 s (with a search for the band edges over many further k-points) and 19 s (bands at 8 k-points) on 16 vCPUs.", "Together these used 19 vCPU-minutes."]}}